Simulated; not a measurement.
{"fragment": "Rh(CH2CHCH2)", "formula": "RhC3H5", "face": "Rh(211)", "about": "Part of a network of reactions for the thermal atomic layer deposition of Rh on itself. The slab was cut from the crystal at rev-vdW-DF2's lattice (a = 3.811 Å), and is 8.4 Å thick, with its lowest 50% of atoms held. It has (111) terraces three atoms wide, between (100) steps. In rev-vdW-DF2's tests of this slab with Cl, CO and an adatom, a finer k-mesh than the energies' moved an energy of adsorption by up to 0.02 eV (1.3%), a wider cell (where the site was the same) by 0.006 eV (0.4%), and more held layers by 0.03 eV (1.7%), where the percentages are of those energies' mean size. The clean slab has no moment in rev-vdW-DF2, but r²SCAN+rVV10 has a magnetic state that is 2 meV an atom lower, which isn't used.", "method": "Plane-wave PAW DFT. rev-vdW-DF2 made the structures and vibrations, from starts that learned potentials proposed, and r²SCAN+rVV10, optB88-vdW and RPBE are single points on those structures. optB88-vdW is close kin to rev-vdW-DF2, so their agreement shows little, and RPBE has no dispersion, so it binds large fragments too weakly. A star marks what is adsorbed. Each fragment is alone in its cell on a clean face, where a film that grows is crowded and rough. Energies are electronic, with no zero-point energy unless they say so. The slab is Rh72, with its lowest 36 atoms held, in a cell of 1.07 nm² by 25 Å, with a dipole correction. Its k-mesh is 2×2 shifted for structures and 3×3 for energies, which are extrapolated from a Gaussian smearing of 0.2 eV. Each energy had a search for lower electronic states. rev-vdW-DF2's also tested for a magnet, and the other methods have spin only where it found one. Free molecules and solids were relaxed in rev-vdW-DF2 too, in cells and meshes of their own, and each method has one cutoff for them and the slab. Atoms count as bonded within 1.22 times the sum of their covalent radii plus 0.1 Å, and hollows of different stacking aren't told apart. Wavenumbers are with the slab held still, so by the reduced mass the stretch of a bond to one of its atoms is too low, by up to about half where that atom is much the lighter.", "search": "The learned potential PET-MAD relaxed 56 starts, which were made by docking it at random sites. It then tried 32 changes to the lowest. Another learned potential relaxed 96 more starts. DFT relaxed 5 of the proposed structures.", "known_errors": ["Against 9 binding energies of H, O and small molecules on Ru, Rh and Ir, derived from measurements, the mean absolute error was 0.33 eV (29% of the mean size) in rev-vdW-DF2, 0.49 (43%) in r²SCAN+rVV10, 0.33 (29%) in optB88-vdW and 0.29 (25%) in RPBE. In rev-vdW-DF2, all of them were too strong. RPBE's error is mostly that of NH₃ and two alkanes, which it binds too weakly or not at all. In rev-vdW-DF2, 7 differences between them of over 0.2 eV (0.61 on average) were 25% off, and 100% had the right sign. So rev-vdW-DF2 missed our pass mark (0.2 eV and 25%, with differences under 50% off and 85% right in sign). Trends between faces are barely tested. No measured case had a halogen, a precursor or a large ligand, or was on Mo or a compound.", "In all 26 whole reactions that were checked against tabulated enthalpies (of metal halides, carbonyls and RuO₄), all four methods put the way from the gaseous precursor to the film too far uphill, by a mean 1.6 to 1.9 eV a molecule (47% to 57% of the mean size). Their spread doesn't show this error, and how it's shared among the steps is unknown.", "A random 75 early fragments were searched again, about three times as hard and from another seed. In rev-vdW-DF2 that found a state over 0.1 eV lower (3% of a mean formation energy) in 6 of them, by at most 0.8 eV. The larger ones among them had had about 50 to 65 starts on PET-MAD, where later ones have 112."], "first_starts_that_became_something_else_on_PET-MAD": {"RhH(CH2CHCH)*": 4, "RhH(CH2CCH2)*": 1, "Rh(CH2CHCH)* + H*": 1}, "formation_energy_eV": {"reaction": "Rh(solid) + 3 CH4(g) → Rh(CH2CHCH2)* + 3.5 H2(g)", "rev-vdW-DF2": 1.78, "r²SCAN+rVV10": 1.86, "optB88-vdW": 1.8, "RPBE": 2.9, "range": "1.12 eV, 54% of their mean size (0.08 eV without RPBE)", "signs": "agree"}, "in_rev-vdW-DF2": {"bonded": "Rh to 5 Rh; C to 1 Rh (×2); C to 2 Rh", "bonds_to_the_slab_Å": {"Rh1–Rh(s)": [2.53, 2.55, 2.63, 2.65, 2.66], "C2–Rh(s)": [2.1], "C5–Rh(s)": [2.38, 2.53], "C7–Rh(s)": [2.15]}, "own_bonds_Å": {"C2–H3": 1.1, "C2–H4": 1.1, "C2–C5": 1.44, "C5–H6": 1.09, "Rh1–C7": 2.35, "C5–C7": 1.45, "C7–H8": 1.13, "C7–H9": 1.09}, "bader_charge_e": -0.11, "bader_charges_e": {"Rh1": 0.05, "C2": -0.11, "H3": 0.04, "H4": 0.04, "C5": -0.07, "H6": 0.05, "C7": -0.17, "H8": 0.01, "H9": 0.05}, "work_function_eV": {"clean": 5.15, "with_it": 4.54}, "d_band_centre_of_the_bonded_atoms_when_clean_eV": -1.73, "largest_move_of_a_slab_atom_Å": 0.11, "wavenumbers_cm-1": "62 77 112 125 155 172 285 378 408 471 669 699 883 891 922 957 1011 1176 1189 1335 1369 1425 2625 2978 3037 3051 3066", "poses_and_their_eV_above_it_on_the_structures_mesh": [["Rh to 5 Rh; C to 1 Rh (×2)", -0.01], ["Rh to 5 Rh; C to 1 Rh (×2); C to 2 Rh", 0.0], ["Rh to 5 Rh; C to 1 Rh; C to 2 Rh", 0.04], ["Rh to 5 Rh; C to 1 Rh", 0.07], ["Rh to 5 Rh; C to 1 Rh (×2)", 0.11]], "structure_Å": "Rh1 0.00 0.00 0.74; C2 -3.79 1.45 1.93; H3 -3.07 2.26 1.83; H4 -4.69 1.72 2.50; C5 -3.29 0.12 2.11; H6 -3.98 -0.62 2.52; C7 -1.89 -0.26 2.12; H8 -1.19 0.61 2.30; H9 -1.65 -1.14 2.72; Rh(s) -1.01 0.94 -1.41; Rh(s) 1.12 -0.79 -1.39; Rh(s) 1.43 1.75 -0.66; Rh(s) -2.42 -0.83 0.11; Rh(s) -0.29 -2.53 0.01; Rh(s) -4.51 0.89 0.04"}, "run_times": ["a search for a fragment's poses with the learned potential PET-MAD (81 atoms): 328 s on 16 vCPUs (AMD EPYC).", "relaxations with a learned potential, and not DFT (81 atoms): 14 s on one shared H100.", "rev-vdW-DF2 relaxation of a slab, 6 runs (72 to 81 atoms): 34 to 1,539 s each on 16 vCPUs (AMD EPYC, Intel Xeon).", "rev-vdW-DF2 single point on a slab, with a search for lower electronic states, 4 runs (72 to 81 atoms): 25 to 517 s each on 16 vCPUs (AMD EPYC, Intel Xeon).", "r²SCAN+rVV10 single point on a slab, with a search for lower electronic states, 2 runs (72 to 81 atoms): 122 to 150 s each on 16 vCPUs (AMD EPYC).", "optB88-vdW single point on a slab, with a search for lower electronic states, 2 runs (72 to 81 atoms): 38 to 112 s each on 16 vCPUs (AMD EPYC, Intel Xeon).", "RPBE single point on a slab, with a search for lower electronic states, 2 runs (72 to 81 atoms): 29 to 41 s each on 16 vCPUs (AMD EPYC).", "rev-vdW-DF2 force constants of an adsorbate by finite differences in the DFT code, 2 runs (81 atoms): 407 to 522 s each on 16 vCPUs (AMD EPYC)."]}